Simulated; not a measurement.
{"formula": "AgSi2BO6", "space_group": "C2/c", "property": "electronic permittivity and Born charges", "method": {"name": "HSE06 perturbation theory, with the ions held, on the structure from r²SCAN", "program": "dft", "known_error": "In our tests of HSE06 on 19 crystals without moments, the electronic permittivity was typically 2% from the measured one, and at worst 35% too low."}, "notes": ["The indices and the reflectance, at normal incidence, hold well below the gap and above the vibrations, and the polarisability is by Clausius and Mossotti's relation. A single permittivity is a mean over directions, and the single index and the reflectance follow from the mean electronic permittivity. The principal indices are listed lowest first, and the birefringence is their spread.", "Tensors have x along a and y in the plane of a and b, and a Born tensor is that of the atom at its site's listed position, with a row for each direction of the field. An element's sites are numbered in the structure's order.", "The structure's stability wasn't tested in HSE06.", "The remaining notes are on the crystal's structure and ground state.", "r²SCAN puts Cu's and Ag's filled d levels too high, so such a compound's gap is typically 0.8 to 1.5 eV too narrow, and can close."], "structure": {"cell": {"a": 9.721, "b": 10.216, "c": 5.421, "beta": 119.3}, "sites": [["Ag", "4e", 0, 0.1242, 0.25], ["Si", "8f", 0.204, 0.4157, 0.1004], ["B", "4e", 0, 0.7824, 0.25], ["O", "8f", 0.0841, 0.2939, 0.0065], ["O", "8f", 0.1122, 0.1304, 0.7161], ["O", "8f", 0.1766, 0.4944, 0.8195]], "relaxed_in": "r²SCAN", "starting_structure": "a calculated one from the Alexandria database"}, "values": {"electronic_permittivity": 2.72, "refractive_index": 1.65, "principal_refractive_indices": [1.631, 1.645, 1.673], "birefringence": 0.042, "reflectance_below_the_gap": 0.06, "electronic_polarisability_Å3_per_formula_unit": 10.2, "electronic_permittivity_tensor": [[2.66, 0, -0.02], [0, 2.71, 0], [-0.02, 0, 2.8]], "born_charges_e": [{"site": "Ag", "mean": 1.24, "tensor": [[0.92, 0, -0.25], [0, 1.28, 0], [-0.22, 0, 1.53]]}, {"site": "Si", "mean": 3.52, "tensor": [[3.47, 0.23, 0.02], [0.17, 3.42, 0.15], [0.11, 0.3, 3.68]]}, {"site": "B", "mean": 2.58, "tensor": [[2.52, 0, 0.29], [0, 2.71, 0], [-0.02, 0, 2.53]]}, {"site": "O1", "mean": -1.79, "tensor": [[-1.46, -0.61, -0.26], [-0.6, -2.09, -0.59], [-0.25, -0.64, -1.81]]}, {"site": "O2", "mean": -1.79, "tensor": [[-2.12, 0.51, -0.29], [0.57, -1.61, -0.02], [-0.24, -0.01, -1.63]]}, {"site": "O3", "mean": -1.86, "tensor": [[-1.61, -0.55, 0.51], [-0.52, -1.71, 0.8], [0.49, 0.79, -2.26]]}]}, "ground_state": {"method": "r²SCAN", "program": "dft", "energy_above_hull_meV_per_atom": 37, "magnetic_order": "none"}, "run_times": {"this_property": ["HSE06 single point (20 atoms, 12 k-points): 15 s on 16 vCPUs (Intel Xeon).", "HSE06 DFPT permittivity and Born charges with their ground state (20 atoms, 12 k-points, further k-points of its own for the field's response): 98 s on 16 vCPUs (Intel Xeon).", "Together these used 30 vCPU-minutes."]}}